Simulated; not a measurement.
{"fragment": "CH3NH2", "formula": "CH5N", "face": "C54-TiSi₂(131)", "about": "Part of a network of reactions for the thermal atomic layer deposition of TiSi2 on itself. The slab was cut from the crystal at rev-vdW-DF2's lattice (a = 4.805, b = 8.267, c = 8.541 Å), and is 7.5 Å thick, with its lowest 50% of atoms held and Si and Ti outermost. In rev-vdW-DF2 its surface energy is 10% above that of the lowest face that was tried, (111), at chemical potentials midway between those of the film's equilibria with its two neighbouring solids. In rev-vdW-DF2's tests of this slab with Cl, CO and an adatom, a finer k-mesh than the energies' moved an energy of adsorption by up to 0.01 eV (0.8%), a wider cell (where the site was the same) by 0.008 eV (0.5%), and more held layers by 0.01 eV (0.7%), where the percentages are of those energies' mean size. By rev-vdW-DF2's static energies this ending would take up more Si even at the film's Si-poor limit, so a lone fragment here binds to a face that would probably be partly covered. The film is taken to be this form of the crystal, though it may grow in another, or be amorphous.", "method": "Plane-wave PAW DFT. rev-vdW-DF2 made the structures and vibrations, from starts that learned potentials proposed, and r²SCAN+rVV10, optB88-vdW and RPBE are single points on those structures. optB88-vdW is close kin to rev-vdW-DF2, so their agreement shows little, and RPBE has no dispersion, so it binds large fragments too weakly. A star marks what is adsorbed. Each fragment is alone in its cell on a clean face, where a film that grows is crowded and rough. Energies are electronic, with no zero-point energy unless they say so. The slab is Ti24Si48, with its lowest 36 atoms held, in a cell of 1.11 nm² by 25 Å, with a dipole correction. Its k-mesh is 2×2 shifted for structures and 3×3 shifted for energies, which are extrapolated from a Gaussian smearing of 0.2 eV. Each energy had a search for lower electronic states. rev-vdW-DF2's also tested for a magnet, and the other methods have spin only where it found one. Free molecules and solids were relaxed in rev-vdW-DF2 too, in cells and meshes of their own, and each method has one cutoff for them and the slab. Atoms count as bonded within 1.22 times the sum of their covalent radii plus 0.1 Å, and hollows of different stacking aren't told apart. Wavenumbers are with the slab held still, so by the reduced mass the stretch of a bond to one of its atoms is too low, by up to about half where that atom is much the lighter.", "search": "The learned potential PET-MAD relaxed 40 starts, which were made by docking it at random sites. It then tried 16 changes to the lowest. Another learned potential relaxed 96 more starts. DFT relaxed 5 of the proposed structures.", "known_errors": ["Against 9 binding energies of H, O and small molecules on Ru, Rh and Ir, derived from measurements, the mean absolute error was 0.33 eV (29% of the mean size) in rev-vdW-DF2, 0.49 (43%) in r²SCAN+rVV10, 0.33 (29%) in optB88-vdW and 0.29 (25%) in RPBE. In rev-vdW-DF2, all of them were too strong. RPBE's error is mostly that of NH₃ and two alkanes, which it binds too weakly or not at all. In rev-vdW-DF2, 7 differences between them of over 0.2 eV (0.61 on average) were 25% off, and 100% had the right sign. So rev-vdW-DF2 missed our pass mark (0.2 eV and 25%, with differences under 50% off and 85% right in sign). Trends between faces are barely tested. No measured case had a halogen, a precursor or a large ligand, or was on Mo or a compound.", "A random 75 early fragments were searched again, about three times as hard and from another seed. In rev-vdW-DF2 that found a state over 0.1 eV lower (3% of a mean formation energy) in 6 of them, by at most 0.8 eV. The larger ones among them had had about 50 to 65 starts on PET-MAD, where later ones have 112."], "adsorption_energy_eV": {"reaction": "CH3NH2(g) → CH3NH2*", "rev-vdW-DF2": -1.63, "r²SCAN+rVV10": -1.74, "optB88-vdW": -1.66, "RPBE": -1.05, "range": "0.69 eV, 45% of their mean size (0.11 eV without RPBE)", "signs": "agree"}, "formation_energy_eV": {"reaction": "CH4(g) + NH3(g) → CH3NH2* + H2(g)", "rev-vdW-DF2": -0.59, "r²SCAN+rVV10": -0.59, "optB88-vdW": -0.63, "RPBE": 0.11, "range": "0.74 eV, 154% of their mean size (0.04 eV without RPBE)", "signs": "differ, but only by RPBE's"}, "desorption": {"about": "Whole, by detailed balance with an ideal gas, assuming that every collision sticks with no barrier, on 15 sites a nm². It may react sooner. The adsorbate's atoms vibrate harmonically on a rigid slab, with imaginary modes and those under 50 cm⁻¹ raised to that, which understates the entropy of what is loosely bound.", "°C": [200, 300, 400], "rev-vdW-DF2_zero_point_change_on_adsorbing_eV": 0.08, "free_energy_of_adsorption_at_10_Pa_eV": {"rev-vdW-DF2": [-0.41, -0.17, 0.06], "r²SCAN+rVV10": [-0.52, -0.28, -0.05], "optB88-vdW": [-0.44, -0.2, 0.03], "RPBE": [0.17, 0.41, 0.64]}, "log10_rate_constant_per_s": {"rev-vdW-DF2": [-0.2, 2.6, 4.6], "r²SCAN+rVV10": [-1.4, 1.6, 3.7], "optB88-vdW": [-0.5, 2.3, 4.3], "RPBE": [6.0, 7.7, 8.9], "range": [7.4, 6.1, 5.2], "range_without_RPBE": [1.2, 1.0, 0.9]}}, "in_rev-vdW-DF2": {"bonded": "N to 1 Ti", "bonds_to_the_slab_Å": {"N5–Ti(s)": [2.22]}, "own_bonds_Å": {"C1–H2": 1.1, "C1–H3": 1.1, "C1–H4": 1.1, "C1–N5": 1.49, "N5–H6": 1.03, "N5–H7": 1.03}, "bader_charge_e": 0.04, "bader_charges_e": {"C1": 0.3, "H2": 0.03, "H3": 0.01, "H4": 0.03, "N5": -1.07, "H6": 0.37, "H7": 0.37}, "work_function_eV": {"clean": 4.38, "with_it": 3.61}, "d_band_centre_of_the_bonded_atoms_when_clean_eV": 0.95, "largest_move_of_a_slab_atom_Å": 0.08, "wavenumbers_cm-1": "57 59 92 161 198 324 518 959 965 996 1179 1288 1406 1448 1456 1570 2942 3015 3036 3337 3405", "structure_Å": "C1 0.00 0.00 3.05; H2 0.33 -1.03 2.83; H3 0.14 0.21 4.12; H4 -1.06 0.09 2.79; N5 0.78 0.94 2.20; H6 0.50 1.91 2.39; H7 1.78 0.88 2.43; Ti(s) 0.62 0.64 0.01"}, "run_times": ["a search for a fragment's poses with the learned potential PET-MAD (79 atoms): 157 s on 16 vCPUs (AMD EPYC).", "relaxations with a learned potential, and not DFT (79 atoms): 8 s on one shared H100.", "rev-vdW-DF2 relaxation of a slab, 6 runs (72 to 79 atoms): 31 to 577 s each on 16 vCPUs (AMD EPYC, Intel Xeon).", "rev-vdW-DF2 single point on a slab, with a search for lower electronic states, 3 runs (72 to 79 atoms): 14 to 405 s each on 16 vCPUs (AMD EPYC, Intel Xeon).", "r²SCAN+rVV10 single point on a slab, with a search for lower electronic states, 2 runs (72 to 79 atoms): 104 to 232 s each on 16 vCPUs (AMD EPYC, Intel Xeon).", "optB88-vdW single point on a slab, with a search for lower electronic states, 2 runs (72 to 79 atoms): 31 to 54 s each on 16 vCPUs (AMD EPYC, Intel Xeon).", "RPBE single point on a slab, with a search for lower electronic states, 2 runs (72 to 79 atoms): 31 to 40 s each on 16 vCPUs (AMD EPYC, Intel Xeon).", "rev-vdW-DF2 force constants of an adsorbate by finite differences in the DFT code, 2 runs (79 atoms): 184 to 593 s each on 16 vCPUs (AMD EPYC, Intel Xeon)."]}